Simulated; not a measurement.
{"formula": "La3Cu2Au4", "space_group": "C2/m", "property": "Mössbauer parameters", "of": {"nucleus": "197Au"}, "method": {"name": "r²SCAN", "program": "dft", "known_error": "Those of linear gold(I) were 11 to 38% too small, and those of square-planar gold(III) up to 1.9 mm/s off, most of all where the measured one is near zero."}, "notes": ["Spin–orbit coupling is left out, which can move the gradients at and beside Au. In our tests it moved some heavy elements' by next to nothing, and Bi's in Bi₂Se₃ by over half.", "The line was fitted to shifts from −1.47 to +2.45 mm/s, so one outside that range may be further off."], "structure": {"cell": {"a": 11.072, "b": 4.56, "c": 8.841, "beta": 110.73}, "sites": [["La", "2a", 0, 0, 0], ["La", "4i", 0.3339, 0, 0.3344], ["Cu", "4i", 0.3906, 0, 0.7176], ["Au", "4i", 0.0604, 0, 0.3831], ["Au", "4i", 0.2849, 0, 0.9329]], "relaxed_in": "r²SCAN", "starting_structure": "a calculated one from the Alexandria database"}, "values": {"sites": {"Au1": {"isomer_shift_mm_per_s": null, "quadrupole_splitting_mm_per_s": 3.4, "Vzz_1e21_V_per_m2": 31.6, "asymmetry": 0.3, "Vzz_axis": "at 90° to its shortest bond (to Cu)"}, "Au2": {"isomer_shift_mm_per_s": null, "quadrupole_splitting_mm_per_s": 3.46, "Vzz_1e21_V_per_m2": 31.6, "asymmetry": 0.44, "Vzz_axis": "at 90° to its shortest bond (to Cu)"}}}, "ground_state": {"method": "r²SCAN", "program": "dft", "energy_above_hull_meV_per_atom": 0, "magnetic_order": "none"}, "notes_on_the_results": {"notes": ["The parameters are for atoms at rest. Velocities are for the γ ray of 77.3 keV. The splitting has the sign of eQVzz, for the ground level's tabulated quadrupole moment Q of +547 mb (Stone, IAEA, INDC(NDS)-0833, 2021). A site's number counts its element's sites in the structure's order.", "At Au1 the isomer shift comes out as +6.01 mm/s.", "At Au2 the isomer shift comes out as +5.89 mm/s.", "By Löwdin's projections in the DFT code, Au1's d orbitals hold 9.64 electrons, and dxy + dx²−y² − (dxz + dyz)/2 − dz² is −0.02, with z along the axis of Vzz; Au2's d orbitals hold 9.64 electrons, and dxy + dx²−y² − (dxz + dyz)/2 − dz² is −0.01, with z along the axis of Vzz. These counts move charge from anions to cations, so they compare only between sites with like neighbours, and to about 0.03 electron. A positive imbalance makes Vzz more positive, but uneven p orbitals, which aren't counted, often outweigh it.", "The isomer shift is against a source in Pt, from the density at the nucleus by a straight line that is fitted to the measured shifts of 12 sites. It misses those by nearly a fifth of their range, so the shift isn't given as a value."]}, "run_times": {"this_property": ["r²SCAN single point with electric field gradients (9 atoms, 1,920 k-points): 93 s on 16 vCPUs (Intel Xeon).", "r²SCAN single point with electric field gradients on a coarser k-mesh as a check (9 atoms, 972 k-points): 69 s on 4 vCPUs (Intel Xeon).", "r²SCAN single point (9 atoms, 480 k-points): 19 s on 16 vCPUs (AMD EPYC).", "Together these used 34 vCPU-minutes."]}}